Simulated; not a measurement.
{"formula": "ZnRuSbO6", "space_group": "P4_2nm", "property": "magnetocrystalline anisotropy and orbital moments", "method": {"name": "r²SCAN with spin–orbit coupling, in the projected form, by second variation, without the spins' canting", "program": "dft", "known_error": "On insulators with first-row d³ or high-spin d⁵ ions in our tests, it missed the measured anisotropy by up to 0.35 meV per magnetic atom. On eight of those in the DFT code, second variation missed by up to 0.13 meV, which was half of that crystal's measured value, and gave the wrong sign for one with a tiny anisotropy. r²SCAN has no unique form for spins that can tilt. On 60 random magnets with small cells, in the DFT code but with older PAW data and coarser k-meshes, the spin–orbit part in its multicollinear form, which we trust less, differed from the projected form's by a median of 21%, and had the other sign for 6."}, "notes": ["With 4d and 5d ions we have set three insulators against measurements, whose sizes are uncertain by a factor of two or three. For SrRu₂O₆ and NaOsO₃ r²SCAN gave the measured easy axis, but a smaller size, by up to about five times, or fifteen with canting left out. For (NH₄)₂ReF₆, with rubidium standing in for its ammonium, it gave about twice the size that a powder's susceptibility suggests, and the other sign.", "The anisotropy is for 0 K, and includes the dipolar energy. We haven't tested the orbital moments against measurements.", "An element's sites are numbered as they come in the structure.", "The remaining notes are on the crystal's structure and ground state.", "The magnetic orders were compared without spin–orbit coupling, which is strong on Ru, and can change which is lowest.", "r²SCAN can choose the wrong magnetic order, or give one to a crystal that really has none."], "caution": "The crystal's structure or ground state is in some doubt; see the notes after the results.", "structure": {"cell": {"a": 4.646, "c": 9.203}, "sites": [["Zn", "2a", 0, 0, 0], ["Ru", "2a", 0, 0, 0.3325], ["Sb", "2a", 0, 0, 0.6696], ["O", "4c", 0.1876, 0.1876, 0.4984], ["O", "4c", 0.1974, 0.1974, 0.176], ["O", "4c", 0.202, 0.202, 0.829]], "relaxed_in": "r²SCAN", "starting_structure": "a calculated one from the Alexandria database"}, "values": {"anisotropy_constant_MJ_per_m3": -1.9, "anisotropy_energy_meV_per_magnetic_atom": -1.2, "easy_plane_at_right_angles_to": "c", "direction_is_clear_of_the_known_error": true, "orbital_moments_μB": {"spins along c": {"Ru": -0.012, "O1": 0.002, "O2": 0.001, "O3": 0.007}, "spins along a": {"Ru": -0.015, "O1": 0.004, "O2": 0.004, "O3": 0.001}}}, "ground_state": {"method": "r²SCAN", "program": "dft", "energy_above_hull_meV_per_atom": 37, "magnetic_order": "antiferromagnetic"}, "notes_on_the_results": {"notes": ["In the calculated order, spins are opposed in all of the Ru–Ru pairs at 4.65 Å and in half at 5.65 Å. The real crystal's pattern can be another.", "Spin–orbit coupling is added to the collinear state by second variation. In r²SCAN the spin moments within atomic spheres are Ru ±1.54, O1 ±0.09, O2 ±0.12, O3 ±0.09 μB. Without spin–orbit coupling, and on a rough k-mesh, the gap is about 0.6 eV.", "The spins lie in the plane at right angles to c. Along c they cost 1.18 meV per magnetic atom more, so K = −1.90 MJ/m³.", "In meV per magnetic atom, the energy along a less that along c is made of −1.19 from spin–orbit coupling in second variation and +0.01 from the dipolar fields between the atoms (without a sample's shape). Half the change in each element's spin–orbit energy is Zn +0.01, Ru −1.20, Sb −0.01, O −0.02. That splits what two elements cause together equally between them, and would add up to the first part if second order were exact.", "Orbital moments are means over a site's atoms, projected on orthogonalised (Löwdin) atomic orbitals, in second variation, and positive where parallel to the atom's spin.", "The dipolar part is summed over the spin density of the run without spin–orbit coupling. It leaves out each atom's field on itself, taking an atom to be all the points that lie nearest to it.", "In its projected form, r²SCAN sees the spin density only along the direction that is being tested, so a tilt of the spins away from that direction has no exchange field. Symmetry lets the spins cant when they lie along some of these directions. The projected form leaves out the energy of that canting, which can exceed the whole anisotropy, and reverse its sign. Second variation in the multicollinear form, which includes canting but can also give an ion a false anisotropy, above all one of spin ½, would make the whole energy along a less that along c −2.46 meV per magnetic atom, in place of −1.18.", "The finest k-mesh has 256 points, with a smearing of 0.05 eV. The directions are compared by their free energies at that smearing. The PAW data and the cutoff, of 594 eV, are the defaults of the DFT code.", "The remaining notes are on the crystal's structure and ground state.", "Without a U, the gap in r²SCAN of a compound with moments on an open d shell can be several times too narrow."]}, "run_times": {"this_property": ["r²SCAN single point (36 atoms, 32 k-points, spin-polarised): 50 s on 8 vCPUs (Intel Xeon).", "NumPy and SciPy, dipolar sum over the spin density: 40 s on 8 vCPUs (Intel Xeon).", "r²SCAN single point with force-theorem magnetic anisotropy, continued from the converged state, 3 runs (36 atoms, 32 k-points, spin-polarised): from 2.0 min to 6.7 min (256-point k-mesh for the non-self-consistent bands) on 8 vCPUs (Intel Xeon), summing to 15 min.", "Together these used 2.2 vCPU-hours."]}}